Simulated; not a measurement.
{"formula": "Ba3Mg2Au4Ga2", "space_group": "P-3m1", "property": "plasma frequency and Fermi velocity", "method": {"name": "r²SCAN", "program": "The DFT code and BoltzTraP2 26.3.1", "known_error": "In our tests on 28 metals, its plasma frequencies missed the measured ones by 13% in the median and were mostly too high, most of all in the magnets Fe and FeSn, at 1.7 and 2.6 times the measured."}, "notes": ["BoltzTraP2 interpolated the bands from 216 irreducible k-points. The sums over the Fermi surface are at 300 K, without spin–orbit coupling. The plasma frequency is Drude's, unscreened. All electrons are taken to have one mean free path λ, which isn't calculated. Correlations that make electrons heavier are left out."], "caution": "The crystal's structure or ground state is in some doubt; see the notes after the results.", "values": {"plasma_frequency_eV": 3.53, "rms_fermi_velocity_1e5_m_per_s": 4.75, "resistivity_times_mean_free_path_1e-16_ohm_m2": 22.0, "lowest_plasma_frequency_eV": 3.08, "highest_plasma_frequency_eV": 3.74, "resistivity_times_mean_free_path_along_best_axis_1e-16_ohm_m2": 20.7, "resistivity_times_mean_free_path_along_worst_axis_1e-16_ohm_m2": 25.2}, "structure": {"cell": {"a": 4.59, "c": 16.993}, "sites": [["Ba", "1a", 0, 0, 0], ["Ba", "2c", 0, 0, 0.2737], ["Mg", "2d", "1/3", "2/3", 0.443], ["Au", "2d", "1/3", "2/3", 0.1375], ["Au", "2d", "1/3", "2/3", 0.6019], ["Ga", "2d", "1/3", "2/3", 0.8626]], "relaxed_in": "r²SCAN", "starting_structure": "a calculated one from the Alexandria database"}, "ground_state": {"method": "r²SCAN", "program": "dft", "energy_above_hull_meV_per_atom": 91, "magnetic_order": "none", "kind_of_order_is_decided_in_this_method": false}, "notes_on_the_results": {"notes": ["The plasma frequency is 3.74 eV in the ab plane and 3.08 along c, with a root mean square of 3.53. On their own k-mesh, these sums have 0.60 states per eV and atom at the Fermi level.", "The resistivity times λ is 20.7 × 10⁻¹⁶ Ω m² in the ab plane and 25.2 along c, with a harmonic mean of 22.0.", "The remaining notes are on the crystal's structure and ground state.", "The magnetic order is undecided, since the lowest states are too close to rank with confidence."]}, "run_times": {"this_property": ["r²SCAN single point with band energies, 5 runs (11 atoms, 225 k-points): from 8 s (bands at 36 k-points) to 33 s (bands at 320 k-points) on 16 vCPUs (AMD EPYC), summing to 88 s.", "BoltzTraP2, band interpolation and Boltzmann transport, 3 runs (11 atoms, 7 bands): from 6 s (36 irreducible k-points) to 7 s (216 irreducible k-points) on 4 vCPUs, summing to 20 s.", "Together these used 25 vCPU-minutes."]}}